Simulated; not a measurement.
{"formula": "HeZn6O6", "space_group": "Pm-3", "property": "spin–orbit splittings at the band edges", "method": {"name": "r²SCAN with spin–orbit coupling", "program": "dft", "known_error": "In our tests on 11 semiconductors with no atom heavier than tellurium, r²SCAN's split-off energies were typically 5% under the measured ones (in Carrier and Wei, arXiv:cond-mat/0403409), while its gaps are usually too narrow, and its spin splittings have had only one test against measurement (Sakano et al., arXiv:1205.3005)."}, "notes": ["The bands, and so the gap, were made self-consistent with spin–orbit coupling, with no atom moved.", "The crystal has an inversion, which with time reversal keeps every level twofold, so no band's spins are split.", "The remaining notes are on the crystal's structure and ground state.", "The gap of an oxide of Zn, Cd, In or tetravalent Sn in r²SCAN is often half the real one."], "structure": {"cell": {"a": 5.584}, "sites": [["He", "1a", 0, 0, 0], ["Zn", "6f", 0.2503, 0, 0.5], ["O", "6g", 0.2498, 0.5, 0]], "relaxed_in": "r²SCAN", "starting_structure": "a calculated one from the Alexandria database"}, "values": {"r²SCAN_gap_without_the_coupling_eV": 1.75, "r²SCAN_gap_with_the_coupling_eV": 1.73, "valence_top_at": "Γ", "conduction_bottom_at": "Γ", "valence_split_off_energy_eV": 0.029, "valence_spin_splitting_meV": 0, "valence_spin_splitting_coefficient_α_eV_Å": 0, "conduction_spin_splitting_meV": 0, "conduction_spin_splitting_coefficient_α_eV_Å": 0}, "ground_state": {"method": "r²SCAN", "program": "dft", "energy_above_hull_meV_per_atom": 98, "magnetic_order": "none"}, "notes_on_the_results": {"notes": ["Without the coupling, the valence edge at Γ is a threefold level. With it, the edge there is twofold, counting spins, and a fourfold level lies 29 meV lower, which is the split-off energy. The coupling has the reverse of its sign in p orbitals, so papers often give this energy a minus sign.", "Without the coupling, the conduction edge isn't a threefold level that lies clear of the other bands, so it gets no split-off energy."]}, "run_times": {"this_property": ["r²SCAN+SOC single point with band energies (13 atoms, 54 k-points, with a search for the band edges over many further k-points): 8 s on 16 vCPUs (Intel Xeon)."]}}